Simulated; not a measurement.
{"formula": "Hg2(HF2)F3", "space_group": "Cmcm", "property": "refractive index and optical absorption", "method": {"name": "r²SCAN by independent particles, moved to HSE06's gap, without excitons, local fields, phonons or spin–orbit coupling", "program": "dft", "known_error": "In our tests on 54 crystals with direct gaps over 1.2 eV, it missed the refractive index measured below the gap by 3% on average, while Abbe numbers were about a quarter too high, and absorption near the edge was often only half the measured."}, "notes": ["If p, d or f levels of Hg form a band edge, spin–orbit coupling mixes them, which can brighten a weak or forbidden transition, though not one that parity forbids, and can shrink the spread between polarisations.", "The onsets share the error of HSE06's gap. In our tests on 150 semiconductors to which it gave 1 to 4 eV, HSE06 missed the measured gap by 0.3 eV on average, and was up to about 1 eV too narrow in ionic ones.", "The remaining notes are on the crystal's structure and ground state.", "The gap of a halide in r²SCAN is typically 25 to 35% too narrow, by our tests.", "With spin–orbit coupling a gap in r²SCAN is usually too narrow, so it needn't be nearer the real one than the gap without."], "caution": "Some of these results are doubtful; see the notes after them.", "structure": {"cell": {"a": 4.367, "b": 13.132, "c": 9.999}, "sites": [["Hg", "8f", 0, 0.1444, 0.0408], ["H", "4c", 0, 0.9668, 0.25], ["F", "4c", 0, 0.1909, 0.25], ["F", "8f", 0, 0.0293, 0.6363], ["F", "8f", 0, 0.3256, 0.5026]], "relaxed_in": "r²SCAN", "starting_structure": "a calculated one from the Alexandria database"}, "values": {"refractive_index_at_long_wavelengths": 1.55, "electronic_permittivity": 2.42, "refractive_index_at_589_nm": 1.59, "refractive_index_at_589_nm_by_polarisation": {"along a": 1.61, "along b": 1.53, "along c": 1.61}, "birefringence_at_long_wavelengths": 0.066, "birefringence_at_589_nm": 0.08, "abbe_number": 24, "onset_of_direct_absorption_at_1_per_μm_eV": 3.53, "onset_above_band_gap_eV": 0.69, "onset_of_direct_absorption_at_10_per_μm_eV": 4.79, "direct_absorption_at_589_nm_per_μm": 0, "efficiency_of_an_ideal_solar_cell_0.5_μm_thick_by_direct_absorption_percent": 0.8}, "ground_state": {"method": "r²SCAN", "program": "dft", "energy_above_hull_meV_per_atom": 101, "magnetic_order": "none"}, "notes_on_the_results": {"notes": ["Every transition is moved up by 1.31 eV, which makes the least direct gap 3.50 eV, as in HSE06. The band gap in HSE06 is 2.84 eV, and without phonons nothing is absorbed between the two.", "The transition across r²SCAN's least direct gap, at Γ, is weak: its Kane energy 2|p|²/m is 0.36 eV, as a mean over polarisations (0.00 along a, 0.00 along b and 1.1 along c). The first transition at that point whose mean Kane energy is 1 eV or more lies 1.73 eV higher.", "Some polarisation reaches 1 per μm at 3.50 eV, and at 4.24 eV all of them do, a spread of 0.74 eV. By axis, it is first reached at 4.09 eV along a, 4.24 eV along b and 3.50 eV along c.", "Up to 10 eV, the mean ε₂, smoothed by 0.1 eV, has peaks of 1.2 at 5.5 eV and 1.3 at 7.6 eV.", "Sunlight (AM1.5G) offers 2.8 mA/cm² above the band gap of 2.84 eV, of which a film 500 nm thick on a mirror, with no reflection at its front, absorbs 0.3 by direct transitions. With only the radiative loss of a perfect absorber with that gap, a film's efficiency would be 0.8%. With so indirect a gap a real film also absorbs with a phonon's help, as silicon does, and could be far more efficient.", "Spin–orbit coupling, which is left out, narrows the least direct gap by 0.11 eV, and may move the onsets by as much."]}, "run_times": {"this_property": ["HSE06 single point (16 atoms, 48 k-points): 30 s on 16 vCPUs (Intel Xeon).", "r²SCAN single point with independent-particle optics (16 atoms, 81 k-points, 134 bands, k·p interpolation between the k-points): 2.0 min on 4 vCPUs (Intel Xeon).", "r²SCAN single point with independent-particle optics (16 atoms, 81 k-points, 1 k-point for the optics, 25 empty bands): 39 s on 4 vCPUs (Intel Xeon).", "Together these used 19 vCPU-minutes."]}}